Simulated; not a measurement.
{"formula": "Rb2RhO4", "space_group": "C2/m", "property": "electric field gradients and quadrupole couplings", "method": {"name": "r²SCAN", "program": "dft", "known_error": "In our tests on 74 crystals, none a known magnet or with a U, 83 quadrupole couplings lay typically 10% from the measured ones, but small ones can be far off, and in four salts with nearly degenerate d orbitals Fe's Mössbauer splittings were mostly 1.6 to 3 times too large."}, "notes": ["The gradients are for atoms at rest. Vzz is the tensor's principal value of largest size. A coupling is the size of eQVzz/h, for the isotope's tabulated quadrupole moment Q (Stone, IAEA, INDC(NDS)-0833, 2021). A site's number counts its element's sites in the structure's order.", "The gradients are those of the magnetic state, whose order, uneven filling of the orbitals or slight distortion can give a site a gradient or an asymmetry that the structure's symmetry forbids. Where it makes a site's atoms differ, the largest is given. An NQR line leaves out the hyperfine field of that order, which would split it.", "The remaining notes are on the crystal's structure and ground state.", "r²SCAN can choose the wrong magnetic order, or give one to a crystal that really has none."], "caution": "The crystal's structure or ground state is in some doubt; see the notes after the results.", "structure": {"cell": {"a": 13.025, "b": 6.136, "c": 7.852, "beta": 116.82}, "sites": [["Rb", "4i", 0.0197, 0, 0.2423], ["Rb", "4i", 0.3456, 0, 0.2453], ["Rh", "4i", 0.3217, 0, 0.774], ["O", "4i", 0.1682, 0, 0.6468], ["O", "4i", 0.4065, 0, 0.6487], ["O", "8j", 0.1432, 0.258, 0.0829]], "relaxed_in": "r²SCAN", "starting_structure": "a calculated one from the Alexandria database"}, "values": {"sites": {"Rb1": {"Vzz_1e21_V_per_m2": 1.82, "asymmetry": 0.44, "Vzz_axis": "along b", "isotope": "87Rb", "quadrupole_coupling_size_MHz": 5.87, "highest_NQR_line_MHz": 3.03}, "Rb2": {"Vzz_1e21_V_per_m2": 2.65, "asymmetry": 0.23, "Vzz_axis": "along b", "isotope": "87Rb", "quadrupole_coupling_size_MHz": 8.55, "highest_NQR_line_MHz": 4.31}, "Rh": {"Vzz_1e21_V_per_m2": -12.7, "asymmetry": 0.31}, "O1": {"Vzz_1e21_V_per_m2": 13.2, "asymmetry": 0.38, "isotope": "17O", "quadrupole_coupling_size_MHz": 8.17, "highest_NQR_line_MHz": 2.39}, "O2": {"Vzz_1e21_V_per_m2": 12.7, "asymmetry": 0.49, "isotope": "17O", "quadrupole_coupling_size_MHz": 7.89, "highest_NQR_line_MHz": 2.27}, "O3": {"Vzz_1e21_V_per_m2": 14.6, "asymmetry": 0.55, "isotope": "17O", "quadrupole_coupling_size_MHz": 9.04, "highest_NQR_line_MHz": 2.58}}}, "ground_state": {"method": "r²SCAN", "program": "dft", "energy_above_hull_meV_per_atom": 94, "magnetic_order": "antiferromagnetic"}, "notes_on_the_results": {"notes": ["The remaining notes are on the crystal's structure and ground state.", "Without a U, the gap in r²SCAN of a compound with moments on an open d shell can be several times too narrow.", "The ground state leaves out spin–orbit coupling, which is strong on Rh, and can change or remove the moments, and with them the order and any gap."]}, "run_times": {"this_property": ["r²SCAN single point with electric field gradients (28 atoms, 90 k-points, spin-polarised): 2.0 min on 16 vCPUs (Intel Xeon)."]}}